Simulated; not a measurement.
{"formula": "Nd2O2Te", "space_group": "I4/mmm", "property": "dielectric response", "method": {"name": "r²SCAN perturbation theory, at 0 K", "program": "our DFT code", "known_error": "In our tests against measurements, in r²SCAN, electronic permittivities of main-group and closed-shell compounds were typically 4% too high (65 crystals), and static ones from 20 to 40 were 16% off (20, mostly measured at room temperature); in oxides with 4f in the core, three electronic ones were within 7% and four static ones under 30 were 1 to 22% off."}, "notes": ["The indices and the reflectance, at normal incidence, hold well below the gap and above the vibrations, and the polarisability is by Clausius and Mossotti's relation. A single permittivity is a mean over directions, and the single index and the reflectance follow from the mean electronic permittivity. The principal indices are listed lowest first, and the birefringence is their spread.", "Tensors have x along a and y in the plane of a and b, and a Born tensor is that of the atom at its site's listed position, with a row for each direction of the field.", "The listed frequencies are harmonic, at Γ and transverse, with each degenerate set given once. Stability away from Γ wasn't calculated.", "The values leave out spin–orbit coupling.", "The remaining notes are on the crystal's structure and ground state.", "Nd is calculated as trivalent, with its 4f electrons held in the core, so their moment and levels are left out. Its PAW file is pslibrary's, regenerated with an added f projector that was set by agreement with VASP.", "The gap in r²SCAN is typically 20 to 30% too narrow, by our tests.", "With spin–orbit coupling a gap in r²SCAN is usually too narrow, so it needn't be nearer the real one than the gap without.", "The ground state's values with spin–orbit coupling are our DFT code's without it, plus the changes that VASP finds in r²SCAN, since our DFT code can't add it with our PAW files that hold 4f electrons in the core."], "caution": "Some of these results are doubtful; see the notes after them.", "values": {"static_permittivity": 20.1, "electronic_permittivity": 6.26, "ionic_permittivity": 13.9, "refractive_index": 2.5, "principal_refractive_indices": [2.337, 2.581, 2.581], "birefringence": 0.244, "reflectance_below_the_gap": 0.184, "electronic_polarisability_Å3_per_formula_unit": 16.2, "static_permittivity_tensor": [[23.2, 0, 0], [0, 23.2, 0], [0, 0, 14.0]], "electronic_permittivity_tensor": [[6.66, 0, 0], [0, 6.66, 0], [0, 0, 5.46]], "born_charges_e": [{"site": "Nd", "mean": 4.27, "tensor": [[4.46, 0, 0], [0, 4.46, 0], [0, 0, 3.89]]}, {"site": "O", "mean": -3.01, "tensor": [[-3.07, 0, 0], [0, -3.07, 0], [0, 0, -2.91]]}, {"site": "Te", "mean": -2.51, "tensor": [[-2.79, 0, 0], [0, -2.79, 0], [0, 0, -1.96]]}], "infrared_active_frequencies_cm-1": [69, 99, 348, 431], "permittivity_that_each_adds": [7.49, 1.86, 3.54, 0.98], "other_optical_frequencies_cm-1": [123, 195, 349, 479], "highest_polar_longitudinal_frequency_cm-1": 537}, "structure": {"cell": {"a": 4.061, "c": 12.943}, "sites": [["Nd", "4e", 0, 0, 0.34], ["O", "4d", 0, 0.5, 0.25], ["Te", "2a", 0, 0, 0]], "relaxed_in": "r²SCAN", "starting_structure": "a measured one from the Crystallography Open Database"}, "ground_state": {"method": "r²SCAN", "program": "our DFT code", "energy_above_hull_meV_per_atom": 0, "magnetic_order_without_4f_moments": "none"}, "notes_on_the_results": {"notes": ["The k-mesh may be coarse for the vibrations. It wasn't refined further, since a small error in their forces would change the static permittivity by under 4%.", "Of the 13.9 that the ions add to the mean permittivity, 7.49 comes from the vibration at 69 cm⁻¹ (kinetic energy 71% Te and 27% Nd), 3.54 from that at 348 cm⁻¹ (91% O) and 1.86 from that at 99 cm⁻¹ (70% Te and 29% Nd). The polar vibrations' mean frequency, weighted by what each adds and taken over inverse squares, is 87 cm⁻¹.", "The lowest optical vibration's kinetic energy is 71% Te and 27% Nd, and the highest one's 99% O.", "The structure's symmetry forbids piezoelectricity.", "The remaining notes are on the crystal's structure and ground state.", "The ground state's band edges weren't searched for again with spin–orbit coupling, so its gap with that may be too wide."]}, "run_times": {"this_property": ["Our DFT code, r²SCAN DFPT Γ-point phonons, permittivity and Born charges with their ground state (5 atoms, 147 k-points, 256-point k-mesh for the field's response in a reduced basis, 1,872-point k-mesh for the sum of the electric susceptibility): 3.5 min on 4 vCPUs (AMD EPYC)."]}}